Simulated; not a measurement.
{"formula": "Sr7Bi3N2", "space_group": "Cmmm", "property": "optical response and colour of a metal", "method": {"name": "r²SCAN+rVV10", "program": "dft", "known_error": "In our tests on 21 metals, its reflectance near 633 nm missed the measured one by 4 percentage points in the median, but by 19 to 28 in copper, TiN and AuAl₂, and in an earlier test by 38 in VN."}, "notes": ["The spectrum is that of independent particles, without local fields or spin–orbit coupling. The free electrons' damping isn't calculated, but taken as 0.1 eV. The transitions between bands are smeared by 0.1 eV, and their lifetimes, which would smooth peaks and dips, are left out.", "A reflectance is a flat surface's at normal incidence, and the colour is that of its mirror reflection in daylight. They and ε are means over polarisations. The film is free-standing and has that mean ε, and the sunlight is AM1.5G. The sphere is far smaller than the wavelength, and a value for a range is a mean over photon energy.", "The lowest plasmon is taken as the first energy at which ε₁ rises through zero with an ε₂ under 2, or under 5 if that zero is sharp. The strongest peak of energy loss can lie far higher."], "structure": {"cell": {"a": 5.23, "b": 26.62, "c": 5.092}, "sites": [["Sr", "2a", 0, 0, 0], ["Sr", "4i", 0, 0.1958, 0], ["Sr", "4i", 0, 0.4014, 0], ["Sr", "4j", 0, 0.0974, 0.5], ["Bi", "2c", 0.5, 0, 0.5], ["Bi", "4j", 0, 0.3113, 0.5], ["N", "4i", 0, 0.0992, 0]], "relaxed_in": "r²SCAN+rVV10", "starting_structure": "a calculated one from the Alexandria database"}, "values": {"unscreened_plasma_energy_of_free_electrons_eV": 1.7, "least_unscreened_plasma_energy_over_polarisations_eV": 1.44, "polarisation_of_plasmon_and_onset": "along b", "lowest_plasmon_eV": 5.88, "interband_onset_eV": null, "reflectance_percent": {"450 nm": 34, "550 nm": 30, "633 nm": 26, "650 nm": 25}, "permittivity_at_633_nm": {"ε1": 8.9, "ε2": 3.1}, "interband_ε2": {"0.5 eV": 8.3, "0.75 eV": 5.1, "1 eV": 3.1, "1.25 eV": 4.1, "1.5 eV": 2.9, "2 eV": 3.2, "3 eV": 8.8, "5 eV": 6.6}, "colour_CIELAB": {"L*": 61, "a*": -2, "b*": -5, "C*": 6}, "sunlight_absorbed_by_an_opaque_piece_percent": 72, "daylight_through_a_10_nm_film_percent": 56, "width_of_hyperbolic_range_eV": 0.04, "absorption_of_a_small_sphere_in_water_um2_per_um3": {"400 to 700 nm": 7.6, "700 to 1350 nm": 5.3}, "mean_interband_ε2_from_800_to_2500_nm": 4.2}, "ground_state": {"method": "r²SCAN+rVV10", "program": "dft", "energy_above_hull_meV_per_atom": 67, "magnetic_order": "none"}, "notes_on_the_results": {"notes": ["The free electrons' plasma energy is 1.70 eV (1.7 along a, 2.0 along b and 1.4 along c). The plasmon is given for light polarised along b, where the crystal conducts best. That polarisation's ε₁ first rises through zero at 0.97 eV, but with an ε₂ of 4.1 that is too damped to count as a plasmon. With such a loss a zero counts only if its width is under a fifth of its energy, and this one's width is 0.41 eV. The lowest zero that is sharp, or has little loss, is the plasmon at 5.88 eV. By axis, the lowest plasmons are: none under 8 eV (a zero at 0.65 eV is too damped) along a, 5.88 eV (a zero at 0.97 eV is too damped) along b and none under 8 eV (a zero at 0.51 eV is too damped) along c.", "Up to 8 eV, the mean ε₂ of the transitions between bands has a local peak of 12 at 3.8 eV. For light polarised along b, the ε₂ of the transitions between bands is already over 1 at 0.3 eV, the lowest energy that is looked at, so no onset is given. A clear window, in which it stays under 1 just above the plasmon, is looked for only where the plasmon lies under 5 eV.", "At 633 nm, depending on the polarisation, it reflects 26% along a, 21% along b and 31% along c, a contrast of 10 points.", "Between 0.5 and 5 eV, a small sphere of it in water absorbs with its most prominent peak at 0.89 eV, where its cross-section for each volume is 8.2 μm² per μm³ and ε is −1.3 + 5.3i for the polarisation that absorbs most. By 5 eV that cross-section has risen further, to 77. The sphere's plasmon needs ε₁ near −3.5 and a small ε₂.", "From 0.52 eV to 0.96 eV, ε₁ is negative for one polarisation and positive for another, and that is the widest of several such stretches. But to count as hyperbolic it has to be larger in size than ε₂ in both, and no such range is 0.05 eV wide. Within that stretch it comes nearest at 0.60 eV, where ε is −1.0 + 9.3i along a, −11 + 9.0i along b and 3.9 + 3.3i along c.", "The remaining notes are on the crystal's structure and ground state.", "Spin–orbit coupling takes the ground state's density of states at the Fermi level from 0.50 to 0.40 per eV per atom."]}, "run_times": {"this_property": ["r²SCAN+rVV10 single point with independent-particle optics (12 atoms, 196 k-points, 194 bands, k·p interpolation between the k-points): 77 s on 16 vCPUs (AMD EPYC)."]}}